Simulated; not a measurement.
{"formula": "CsBiCdBr6", "space_group": "P312", "property": "relaxed structure and formation energy", "method": {"name": "r²SCAN+rVV10", "program": "dft"}, "notes": ["A learned potential took the relaxation's first steps, and DFT finished it. No distortion of lower symmetry was looked for, except any that an order of spins or orbitals brings, so the crystal may be unstable against one.", "The values with spin–orbit coupling rest on a further run, with no atom moved. All the others leave it out. In our tests on four compounds of Pb, formation energies lay 0.12 eV per atom below measured enthalpies on average without the coupling, and 0.03 below with it.", "The hull is built from a list of measured and predicted phases of these elements, in the same method. Most of those were relaxed by a learned potential and then loosely by DFT, which in a few left the potential's cell as it was.", "Without spin–orbit coupling, which lowers free atoms of Tl, Pb, Bi and Po, the cohesive energy is too high.", "Our list of phases has no other structure of this formula, so none was compared.", "Without spin–orbit coupling, the gap in r²SCAN+rVV10 of a compound of Pb, Bi or Po can be far wider than the real one, as it is in PbTe and Bi₂Te₃.", "With spin–orbit coupling a gap in r²SCAN+rVV10 is usually too narrow, so it needn't be nearer the real one than the gap without."], "values": {"formation_energy_eV_per_atom": -1.164, "energy_above_hull_meV_per_atom": 46, "cohesive_energy_eV_per_atom": 2.67, "band_gap_eV": 3.91, "gap_is_direct": false, "least_direct_gap_eV": 3.92, "density_g_per_cm3": 4.28, "volume_Å3_per_atom": 40.28, "magnetic_order": "none", "formation_energy_with_spin_orbit_eV_per_atom": -1.12, "band_gap_with_spin_orbit_eV": 2.79, "least_direct_gap_with_spin_orbit_eV": 2.81, "dimensions_of_bonding": 3, "is_polar": false, "nearest_neighbours_Å": {"Cd–Br": 2.78, "Bi–Br": 2.87, "Cs–Br": 3.56}, "neighbours": {"Cs": "6 Br at 3.56 Å [CsBr₆ octahedron, angles 82 to 99°]", "Bi": "6 Br at 2.87 Å [BiBr₆ octahedron, angles 83 to 98°]", "Cd": "6 Br at 2.78 Å [CdBr₆ octahedron, angles 86 to 98°]", "Br": "1 Cd at 2.78 Å, 1 Bi at 2.87 Å (Cd–Br–Bi 96°) and 1 Cs at 3.56 Å"}, "lowest_mixture_of_other_formulas": [{"formula": "Cs3Bi2Br9", "space_group": "P6_3/mmc", "share_of_atoms": 0.518, "formation_energy_eV_per_atom": -1.427, "structure_is_by_analogy": true}, {"formula": "CdBr2", "space_group": "P6_3mc", "share_of_atoms": 0.333, "formation_energy_eV_per_atom": -1.048, "structure_is_from": "the Materials Project"}, {"formula": "BiBr3", "space_group": "R-3", "share_of_atoms": 0.148, "formation_energy_eV_per_atom": -0.814, "structure_is_by_analogy": true}], "energy_above_that_mixture_meV_per_atom": 46}, "structure": {"cell": {"a": 7.261, "c": 7.94}, "sites": [["Cs", "1a", 0, 0, 0], ["Bi", "1d", "1/3", "2/3", 0.5], ["Cd", "1f", "2/3", "1/3", 0.5], ["Br", "6l", 0.3758, 0.0096, 0.7069]], "relaxed_in": "r²SCAN+rVV10", "before_relaxation": {"source": "a calculated one from the Alexandria database", "space_group": "P312", "cell": {"a": 7.433, "c": 8.115}, "sites": [["Cs", "1a", 0, 0, 0], ["Bi", "1d", "1/3", "2/3", 0.5], ["Cd", "1f", "2/3", "1/3", 0.5], ["Br", "6l", 0.3807, 0.0072, 0.7042]]}}, "notes_on_the_results": {"notes": ["Through its 6 Br, Bi shares edges with 3 Cd. Through its 6 Br, Cd shares edges with 3 Bi. That count leaves out Cs.", "The formation energy is relative to bcc Cs, rhombohedral Bi, hcp Cd and solid Br₂.", "The Cs₃Bi₂Br₉ in the mixture lies 4 meV per atom below a measured form, which is in space group P-3m1 (COD 2106376).", "No moments survive from a start with parallel spins.", "The band gap is indirect, from H to a point near k = (0.33, 0.33, 0.24). At their nearest, the two edges' k-points lie 0.20 Å⁻¹ apart. The least direct gap lies at a point near k = (0.33, 0.33, 0.25). Here k is in the reciprocal axes of the conventional cell."], "on_the_method": {"known_error": "On compounds with a large volume per atom in our tests, it missed measured formation enthalpies by 0.06 eV per atom and volumes by 1.7% on average. Its competing phases and elements may have used any of our builds. Put on one zero, their energies agreed within 0.13 meV per atom in nine of ten, but about one magnetic run in fifty ended in another state."}}, "run_times": {"relaxation_and_ground_state": ["The learned potential PET-MAD, first guess at the structure, which DFT may not use (9 atoms): 12 s on 4 vCPUs (AMD EPYC).", "r²SCAN+rVV10 single point, 2 runs (9 atoms): 7 s (3×3×3 k-mesh) and 29 s (48 k-points, spin-polarised) on 4 vCPUs (Intel Xeon).", "r²SCAN+rVV10 relaxation (9 atoms, 48 k-points, 9 steps): 43 s on 4 vCPUs (Intel Xeon).", "r²SCAN+rVV10 relaxation (9 atoms, 5×5×5 k-mesh, 2 steps): 4 s on 16 vCPUs (AMD EPYC).", "r²SCAN+rVV10 single point with band energies, 3 runs (9 atoms, 48 k-points): from 11 s (bands at 15 k-points) to 27 s (bands at 35 k-points) on 4 vCPUs (Intel Xeon), summing to 55 s.", "r²SCAN+rVV10+SOC single point with band energies, 2 runs (9 atoms, 3×3×3 k-mesh): 8 s (bands at 9 k-points) and 8 s (with a search for the band edges over many further k-points) on 16 vCPUs (AMD EPYC).", "Together these used 15 vCPU-minutes."]}}